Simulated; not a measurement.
{"formula": "RhS2", "space_group": "Pa-3", "property": "electron–phonon coupling and superconductivity", "method": {"name": "An attempt at harmonic phonons and their coupling to the electrons by linear response in r²SCAN, without spin–orbit coupling, and then at the isotropic Eliashberg equations, with an assumed μ* of 0.13, the conventional value (arXiv:cond-mat/9604124), which we take at the phonons' root mean square energy", "program": "dft", "known_error": "In our tests on 39 superconductors it gave 0.3 to 5.5 times the measured transition temperature, and typically 1.3 times, on 20 its λ was typically 1.5 times the value inferred from experiment, and a few metals that hardly superconduct, or don't, got transitions of up to 12 K."}, "notes": ["The remaining notes are on the crystal's structure and ground state.", "A real form can lie above another if it is made at high pressure or temperature. DFT can also misrank two forms, as r²SCAN puts rutile above anatase, and hcp Co above bcc."], "caution": "Some of these results are doubtful; see the notes after them.", "values": {"electron_phonon_coupling_lambda": null, "superconducting_temperature_K": null}, "structure": {"cell": {"a": 5.739}, "sites": [["Rh", "4a", 0, 0, 0], ["S", "8c", 0.3926, 0.3926, 0.3926]], "relaxed_in": "r²SCAN", "starting_structure": "a calculated one from the Materials Project"}, "ground_state": {"method": "r²SCAN", "program": "dft", "energy_above_hull_meV_per_atom": 91, "magnetic_order": "antiferromagnetic", "kind_of_order_is_decided_in_this_method": false}, "notes_on_the_results": {"notes": ["No value is given. The ground state has moments, which a run in PBEsol didn't keep, and this calculation is of the crystal without them.", "The run's numbers follow all the same. They may be far off.", "The DFT code relaxed the crystal again in r²SCAN, where its volume is 0.3% smaller. Linear response gave its harmonic phonons and their coupling to the electrons, on a mesh that stands for a supercell 11 Å wide. The electrons' smearing of 0.4 eV, with which the phonons were calculated, can hide a weak charge-density wave. For the sums over the Fermi surface, the phonons and their coupling were interpolated onto a much denser mesh.", "Coupling: λ = 0.89, with 0.75 states per eV per atom at r²SCAN's Fermi level. The density of states is averaged over much less than 0.1 eV, and a mean over that range differs from it. The phonons that couple have a logarithmic mean of 21.2 meV and a root mean square of 25.9 meV, so λ⟨ω²⟩ = 595 meV². That product goes inversely as the mass of the atoms that move, so it weighs light atoms most, and compares the strength of scattering only between crystals of like masses. The highest phonon is 44.4 meV.", "Phonons under 22.8 meV give half of λ. By wavevector, the 48% of the zone that couples most strongly gives half. The three lowest of the 36 branches give 16%. By the atoms that move, Rh gives 0.41 and S gives 0.48.", "Transition: the isotropic Eliashberg equations give 11.2 K with an assumed repulsion of μ* = 0.13 at the phonons' root mean square energy, 13.9 K with 0.10 and 8.7 K with 0.16. McMillan's formula gives 11.7 K, and Allen and Dynes's 12.3 K.", "The anisotropic equations, which let the gap vary over the Fermi surface as it can in a clean crystal, and follow the density of states away from the Fermi level, give 12.3 K. At a quarter of that temperature, the middle 90% of the states at the Fermi level have gaps of 1.50 to 2.28 meV, a spread of 40% of their mean.", "The coupling makes the electrons 1 + λ = 1.89 times as heavy, and with that their heat capacity over the temperature is γ = 9.95 mJ/(mol K²) per formula unit. The bands alone give a plasma energy of E = 4.0 eV and a Fermi speed of v = 0.36 × 10⁶ m/s, in the mean over directions. Without defects, the London penetration depth is then ħc√(1 + λ)/E = 68 nm. Mitrović's fit gives a superconducting gap of Δ = 1.8 meV for the isotropic transition, and so a coherence length of ħv/(πΔ(1 + λ)) = 22.1 nm.", "With an eighth of the points on the mesh for the Fermi surface, λ comes out within 1%, and the transition 0.2 K higher. The full mesh's density of states is within 3% of the converged one. The phonons' own mesh wasn't refined.", "The remaining notes are on the crystal's structure and ground state.", "The crystal lies 91 meV per atom above another structure of this formula, one built by analogy with a form of IrS₂, in space group Pnma.", "The magnetic order is undecided, since the lowest states are too close to rank with confidence. DFT often gives a metal weak moments that the real one lacks, so this one's may not be real.", "In its magnetic order, a distortion strains the crystal by up to 0.3%, which is averaged out in the structure that is given.", "The ground state leaves out spin–orbit coupling, which is strong on Rh, and can change or remove the moments, and with them the order and any gap."]}, "run_times": {"this_property": ["r²SCAN single point, 2 runs (12 atoms): 5 s (54 k-points) and 11 s (432 k-points) on 4 vCPUs (AMD EPYC).", "r²SCAN relaxation (12 atoms, 250 k-points, 4 steps): 6 s on 16 vCPUs (AMD EPYC).", "r²SCAN DFPT electron–phonon coupling with its ground state, Boltzmann resistivity and Eliashberg equations (12 atoms, 6×6×6 k-mesh, 2×2×2 q-mesh, 14×14×14 fine k- and q-mesh): 8.1 min on 60 vCPUs (Intel Xeon).", "Together these used 8.1 vCPU-hours."]}}